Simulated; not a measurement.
{"title": "Al in place of Ga, by its depth in GaN(0001)-2×2 with Ga adatoms, strained by −3.0% in its plane", "sort": "surface segregation", "process": "epitaxy on GaN from the vapour, or its doping, pretreatment or contamination", "equation": "Al (deep) + Ga (shallow) → Al (shallow) + Ga (deep)", "surface": "GaN(0001)-2×2 with Ga adatoms, strained by −3.0% in its plane: the face that ends in Ga, with one adatom over a second-layer atom (the T4 site) and one rest atom in each 2×2 unit. It is clean.", "series": [{"series": "surface segregation, as the strain changes (dopant: Al; its sublattice: cation sites; crystal: GaN; face: (0001)-2×2 with metal adatoms; cover: none)", "what_changes": "the strain", "here": "strained by −3.0% in its plane"}, {"series": "surface segregation, as the dopant changes (its sublattice: cation sites; crystal: GaN; face: (0001)-2×2 with metal adatoms; cover: none; strain: strained by −3.0% in its plane)", "what_changes": "the dopant", "here": "Al"}, {"series": "surface segregation, as the face changes (dopant: Al; its sublattice: cation sites; crystal: GaN; cover: none; strain: strained by −3.0% in its plane)", "what_changes": "the face", "here": "(0001)-2×2 with metal adatoms"}], "method": {"slab": "The slab has 10 atomic layers, and was built, before its strain, at the bulk's r²SCAN+rVV10 lattice constants. Its lowest two layers are held, as is the underside's ending of H on three dangling bonds in four and BF₃ on the fourth. The top's reconstruction and cover were chosen, and weren't tested against others. The dopant was relaxed from the lattice's sites. No other form, such as an interstitial, was searched for. For this record DFT relaxed all but the 45 held atoms of the slab's 144 (AlGa₆₂B₃N₆₀H₉F₉), in a periodic cell of 10.67 by 10.67 Å at 120° (0.99 nm²) that is 27.5 Å high.", "dft": "Plane-wave PAW DFT in our DFT code, with a cutoff of 570 eV (around which the plane waves fade out), a 2×2 mesh of k-points shifted from Γ by 0.5 and 0.5 of a step, Gaussian smearing of 0.02 eV and a dipole correction. Structures were converged on r²SCAN+rVV10's own forces, to 0.03 eV/Å unless a doubt says otherwise, by our optimiser, in which a learned potential only chooses the next point. Each energy is then a single point with a search for lower electronic states, magnetic ones included. The values in HSE06-D3(BJ), rev-vdW-DF2, RPBE and ωB97M-V are such single points on r²SCAN+rVV10's structures, and not those methods' own minima or saddles. RPBE has no dispersion term, so can put a state that dispersion binds, as it does a large adsorbed molecule, far too high.", "search": "Each slab was relaxed by DFT from the built lattice, with no search for rebuilt forms, so a lower form may exist."}, "known_errors": ["This sort of step missed our check against measurements. Against 6 measured segregation enthalpies on Si(001) and Ge(001), r²SCAN+rVV10 was off by 0.29 eV on average (53% of their mean size), and too low in 4. On the same structures the error was 0.30 eV (53%) in HSE06-D3(BJ), 0.26 eV (47%) in rev-vdW-DF2, 0.28 eV (51%) in RPBE. Of 9 differences over 0.3 eV between those cases, r²SCAN+rVV10 had the right sign in 8, and was off by 0.39 eV (72%) on average. The references are all one laboratory's, from growth that may not have reached equilibrium, and no compound was checked.", "On our structures, mostly of non-metals, VASP's single points repeated 133 of r²SCAN+rVV10's barriers to 0.008 eV on average (1% of their mean size), and 159 reaction energies to 0.012 eV (1%). A finer k-mesh moved such values by under 0.01 eV on average (under 1%), and by 0.17 eV at most.", "Segregation energies can depend more on the k-mesh than that average, where the dopant gives a carrier. A dopant can also give its carrier to the surface's own states, and its energy then needn't have levelled off by the deep reference's layer.", "Energies are electronic ones, extrapolated to no smearing, with no zero-point, thermal or entropy terms and no spin–orbit coupling. They hold for this slab and coverage, and the slab's size wasn't varied for this case."], "values": [{"quantity": "segregation energy to an adatom's place", "definition": "The neutral slab's energy with the Al atom there, less that with it in the fifth atomic layer, so it's negative where the shallower site is favoured. There is one Al atom to 99 Å² of the face, so neither state is the dilute bulk's. Where a layer has several such sites, the lowest counts.", "eV": {"r²SCAN+rVV10": 2.34, "HSE06-D3(BJ)": 2.35, "rev-vdW-DF2": 2.38, "RPBE": 2.4, "ωB97M-V": 2.41}, "agreement": "The slab's 4 methods with dispersion agree on the sign, and span 0.07 eV, or 3% of r²SCAN+rVV10's value. RPBE, without dispersion, has the same sign as r²SCAN+rVV10."}, {"quantity": "segregation energy to the top atomic layer (a site that bears an adatom)", "definition": "As for the value before, at this site.", "eV": {"r²SCAN+rVV10": 0.64, "HSE06-D3(BJ)": 0.62, "rev-vdW-DF2": 0.64, "RPBE": 0.62, "ωB97M-V": 0.62}, "agreement": "The slab's 4 methods with dispersion agree on the sign, and span 0.02 eV, or 3% of r²SCAN+rVV10's value. RPBE, without dispersion, has the same sign as r²SCAN+rVV10."}, {"quantity": "segregation energy to the top atomic layer (a threefold site)", "definition": "As for the value before, at this site.", "eV": {"r²SCAN+rVV10": 0.35, "HSE06-D3(BJ)": 0.37, "rev-vdW-DF2": 0.38, "RPBE": 0.4, "ωB97M-V": 0.35}, "agreement": "The slab's 4 methods with dispersion agree on the sign, and span 0.03 eV, or 9% of r²SCAN+rVV10's value. RPBE, without dispersion, has the same sign as r²SCAN+rVV10."}, {"quantity": "segregation energy to the third atomic layer", "definition": "As for the value before, at this site.", "eV": {"r²SCAN+rVV10": -0.08, "HSE06-D3(BJ)": -0.08, "rev-vdW-DF2": -0.07, "RPBE": -0.07, "ωB97M-V": -0.09}, "agreement": "The slab's 4 methods with dispersion agree on the sign, and span 0.02 eV. RPBE, without dispersion, has the same sign as r²SCAN+rVV10."}], "states": {"about": "All of these are r²SCAN+rVV10's, unless a key names another method. An atom's number is its place in the cell, and a bonded neighbour is any atom within about 1.3 times the sum of the covalent radii, which at a saddle can be a mere contact. A slab's gap and edges are those of the whole thin slab at its k-points, surface states and underside included, so they aren't the material's own. Those points omit Γ, so they can overstate even the slab's gap, and serve only to compare states. The dipole is the whole cell's, and is positive where its positive end is on top.", "each": [{"state": "Al in an adatom's place", "formula": "AlGa₆₂B₃N₆₀H₉F₉", "forms_relaxed_by_dft": 1, "bonded_neighbours_Å": {"Al143": "Ga1 2.45, Ga4 2.45, Ga6 2.45"}, "bader_charges_e": {"Al143": 1.06}, "gap_eV": {"r²SCAN+rVV10": 1.33, "HSE06-D3(BJ)": 1.8}, "band_edges_from_the_vacuum_eV": {"r²SCAN+rVV10": {"highest_filled": -4.76, "lowest_empty": -3.42}, "HSE06-D3(BJ)": {"highest_filled": -4.86, "lowest_empty": -3.06}}, "dipole_e_Å": 1.38, "positions_Å": "Ga1 3.56 0.01 19.30; Ga4 6.21 1.54 19.30; Ga6 3.57 3.07 19.30; Al143 4.45 1.54 21.00"}, {"state": "Al in the top atomic layer (a site that bears an adatom)", "formula": "AlGa₆₂B₃N₆₀H₉F₉", "forms_relaxed_by_dft": 1, "bonded_neighbours_Å": {"Al6": "N16 1.85, N20 1.86, N17 1.86, Ga143 2.49"}, "bader_charges_e": {"Al6": 2.29}, "gap_eV": {"r²SCAN+rVV10": 1.21, "HSE06-D3(BJ)": 1.68}, "band_edges_from_the_vacuum_eV": {"r²SCAN+rVV10": {"highest_filled": -4.77, "lowest_empty": -3.56}, "HSE06-D3(BJ)": {"highest_filled": -4.85, "lowest_empty": -3.17}}, "dipole_e_Å": 1.28, "positions_Å": "Al6 3.57 3.06 19.10; N16 4.42 1.58 18.39; N17 1.82 3.12 18.49; N20 4.40 4.61 18.49; Ga143 4.39 1.64 20.98"}, {"state": "Al in the top atomic layer (a threefold site)", "formula": "AlGa₆₂B₃N₆₀H₉F₉", "forms_relaxed_by_dft": 1, "bonded_neighbours_Å": {"Al3": "N17 1.81, N13 1.81, N15 1.81"}, "bader_charges_e": {"Al3": 2.45}, "gap_eV": {"r²SCAN+rVV10": 1.29, "HSE06-D3(BJ)": 1.76}, "band_edges_from_the_vacuum_eV": {"r²SCAN+rVV10": {"highest_filled": -4.84, "lowest_empty": -3.55}, "HSE06-D3(BJ)": {"highest_filled": -4.93, "lowest_empty": -3.17}}, "dipole_e_Å": 1.31, "positions_Å": "Al3 0.89 1.54 18.84; N13 1.78 0.01 18.49; N15 -0.88 1.54 18.49; N17 1.78 3.08 18.49"}, {"state": "Al in the third atomic layer", "formula": "AlGa₆₂B₃N₆₀H₉F₉", "forms_relaxed_by_dft": 2, "bonded_neighbours_Å": {"Al28": "N16 1.83, N42 1.86, N37 1.86, N40 1.86"}, "bader_charges_e": {"Al28": 2.5}, "gap_eV": {"r²SCAN+rVV10": 1.34, "HSE06-D3(BJ)": 1.82}, "band_edges_from_the_vacuum_eV": {"r²SCAN+rVV10": {"highest_filled": -4.87, "lowest_empty": -3.52}, "HSE06-D3(BJ)": {"highest_filled": -4.95, "lowest_empty": -3.14}}, "dipole_e_Å": 1.31, "positions_Å": "N16 4.45 1.54 18.33; Al28 4.45 1.54 16.51; N37 3.58 0.04 15.84; N40 6.18 1.54 15.84; N42 3.58 3.04 15.84"}, {"state": "Al in the fifth atomic layer", "formula": "AlGa₆₂B₃N₆₀H₉F₉", "forms_relaxed_by_dft": 2, "bonded_neighbours_Å": {"Al54": "N68 1.85, N65 1.85, N64 1.85, N42 1.88"}, "bader_charges_e": {"Al54": 2.5}, "gap_eV": {"r²SCAN+rVV10": 1.32, "HSE06-D3(BJ)": 1.79}, "band_edges_from_the_vacuum_eV": {"r²SCAN+rVV10": {"highest_filled": -4.87, "lowest_empty": -3.55}, "HSE06-D3(BJ)": {"highest_filled": -4.95, "lowest_empty": -3.16}}, "dipole_e_Å": 1.3, "positions_Å": "N42 3.56 3.08 15.76; Al54 3.56 3.08 13.88; N64 4.43 1.58 13.22; N65 1.82 3.08 13.23; N68 4.43 4.58 13.23"}]}, "run_times": ["r²SCAN+rVV10 relaxation in our DFT code, with the learned potential PET-MAD choosing the steps, 7 runs (144 atoms): 160 to 520 s each on 16 vCPUs (AMD EPYC, Intel Xeon).", "r²SCAN+rVV10 single point in our DFT code, with a search for lower electronic states, 7 runs (144 atoms): 270 to 1,896 s each on 16 vCPUs (AMD EPYC, Intel Xeon).", "rev-vdW-DF2 single point in our DFT code, with a search for lower electronic states, 5 runs (144 atoms): 113 to 360 s each on 16 vCPUs (AMD EPYC, Intel Xeon).", "RPBE single point in our DFT code, with a search for lower electronic states, 5 runs (144 atoms): 121 to 572 s each on 16 vCPUs (AMD EPYC, Intel Xeon).", "HSE06-D3(BJ) single point in our DFT code, with a search for lower electronic states, 5 runs (144 atoms): 29 to 42 s each on one H100.", "ωB97M-V single point in our DFT code, with a search for lower electronic states, 5 runs (144 atoms): 67 to 86 s each on one H100."]}